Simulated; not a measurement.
{"formula": "Cu3Ag4", "space_group": "I4/mmm", "property": "relaxed structure and formation energy", "method": {"name": "r²SCAN", "program": "dft", "known_error": "On alloys and other crystals with few anions or none in our tests, it missed measured formation enthalpies by 0.05 eV per atom and volumes by 1.5% on average. Its competing phases and elements may have used any of our builds. Put on one zero, their energies agreed within 0.13 meV per atom in nine of ten, but about one magnetic run in fifty ended in another state."}, "notes": ["A learned potential took the relaxation's first steps, and DFT finished it. No distortion of lower symmetry was looked for, except any that an order of spins or orbitals brings, so the crystal may be unstable against one.", "The hull is built from a list of measured and predicted phases of these elements, in the same method. Most of those were relaxed by a learned potential and then loosely by DFT, which in a few left the potential's cell as it was.", "In our tests the cohesive energies of 22 transition metals missed by 0.4 eV per atom on average, and a compound carries its elements' errors in proportion.", "The states at the Fermi level are averaged over about 0.1 eV.", "A label such as Cu1 counts that element's sites, in the structure's order.", "The formation energy is relative to fcc Cu and fcc Ag.", "Our list of phases has no other structure of this formula, so none was compared."], "structure": {"cell": {"a": 2.868, "c": 25.171}, "sites": [["Cu", "2a", 0, 0, 0], ["Cu", "4e", 0, 0, 0.4447], ["Ag", "4e", 0, 0, 0.1256], ["Ag", "4e", 0, 0, 0.2914]], "relaxed_in": "r²SCAN", "before_relaxation": {"source": "a calculated one from the Open Quantum Materials Database", "space_group": "I4/mmm", "cell": {"a": 2.859, "c": 26.225}, "sites": [["Cu", "2a", 0, 0, 0], ["Cu", "4e", 0, 0, 0.4438], ["Ag", "4e", 0, 0, 0.1263], ["Ag", "4e", 0, 0, 0.2912]]}}, "values": {"formation_energy_eV_per_atom": 0.052, "energy_above_hull_meV_per_atom": 52, "cohesive_energy_eV_per_atom": 3.26, "band_gap_eV": 0.0, "states_at_fermi_level_per_eV_per_atom": 0.28, "unenhanced_sommerfeld_coefficient_mJ_per_K2_per_mol_of_atoms": 0.66, "density_g_per_cm3": 9.98, "volume_Å3_per_atom": 14.79, "magnetic_order": "none", "dimensions_of_bonding": 3, "is_polar": false, "nearest_neighbours_Å": {"Cu–Cu": 2.46, "Cu–Ag": 2.69, "Ag–Ag": 2.87}, "neighbours": {"Cu1": "12 Cu (8 at 2.46 and 4 at 2.87 Å)", "Cu2": "9 Cu (4 at 2.46, 1 at 2.79 and 4 at 2.87 Å) and 4 Ag at 2.69 Å", "Ag1": "4 Cu at 2.69 Å and 8 Ag (4 at 2.87 and 4 at 2.91 Å)", "Ag2": "12 Ag (4 at 2.87 and 8 at 2.91 Å) [cuboctahedron]"}, "lowest_mixture_of_other_formulas": [{"formula": "Ag", "share_of_atoms": 0.571}, {"formula": "Cu", "share_of_atoms": 0.429}], "energy_above_that_mixture_meV_per_atom": 52}, "notes_on_the_results": {"notes": ["The relaxed crystal is itself among the listed phases, one from OQMD.", "No lower state came from starting with parallel spins."]}, "run_times": {"relaxation_and_ground_state": ["The learned potential PET-MAD, first guess at the structure, which DFT may not use (7 atoms): 12 s on 4 vCPUs (AMD EPYC).", "r²SCAN single point, 5 runs (7 atoms): from 4 s (81 k-points, spin-polarised) to 13 s (288 k-points, spin-polarised, light settings) on 4 vCPUs, summing to 37 s.", "r²SCAN relaxation, 2 runs (7 atoms): 15 s (900 k-points, 5 steps) and 28 s (324 k-points, 8 steps) on 4 vCPUs (Intel Xeon).", "r²SCAN single point with band energies (7 atoms, 400 k-points, bands at 198 k-points): 5 s on 16 vCPUs (AMD EPYC).", "Together these used 7.5 vCPU-minutes."]}}